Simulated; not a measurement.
{"formula": "Ta3MoGa2C2", "space_group": "P3m1", "property": "electric field gradients and quadrupole couplings", "method": {"name": "r²SCAN", "program": "dft", "known_error": "In our tests on 74 crystals, 83 quadrupole couplings of various elements lay typically 10% from the measured ones, and within 25% four times in five, though small ones can be far off."}, "notes": ["The gradients are for atoms at rest. Vzz is the tensor's principal value of largest size. A coupling is the size of eQVzz/h, for the isotope's tabulated quadrupole moment Q (Stone, IAEA, INDC(NDS)-0833, 2021). A site's number counts its element's sites in the structure's order.", "Spin–orbit coupling is left out, which can move the gradients at and beside Ta. In our tests it moved some heavy elements' by next to nothing, and Bi's in Bi₂Se₃ by over half."], "caution": "Some of these results are doubtful; see the notes after them.", "structure": {"cell": {"a": 3.112, "c": 13.3}, "sites": [["Ta", "1a", 0, 0, 0], ["Ta", "1a", 0, 0, 0.3227], ["Ta", "1b", "1/3", "2/3", 0.5072], ["Mo", "1b", "1/3", "2/3", 0.8236], ["Ga", "1a", 0, 0, 0.6692], ["Ga", "1b", "1/3", "2/3", 0.1615], ["C", "1c", "2/3", "1/3", 0.415], ["C", "1c", "2/3", "1/3", 0.9081]], "relaxed_in": "r²SCAN", "starting_structure": "a calculated one from the Open Quantum Materials Database"}, "values": {"sites": {"Ta1": {"Vzz_1e21_V_per_m2": 7.25, "asymmetry": 0.0, "isotope": "181Ta", "quadrupole_coupling_size_MHz": 555, "highest_NQR_line_MHz": 119}, "Ta2": {"Vzz_1e21_V_per_m2": 8.86, "asymmetry": 0.0, "isotope": "181Ta", "quadrupole_coupling_size_MHz": 679, "highest_NQR_line_MHz": 145}, "Ta3": {"Vzz_1e21_V_per_m2": 10.5, "asymmetry": 0.0, "isotope": "181Ta", "quadrupole_coupling_size_MHz": 805, "highest_NQR_line_MHz": 172}, "Mo": {"Vzz_1e21_V_per_m2": -0.32, "asymmetry": 0.0, "isotope": "95Mo", "quadrupole_coupling_size_MHz": 0.168, "highest_NQR_line_MHz": 0.05}, "Ga1": {"Vzz_1e21_V_per_m2": -12.6, "asymmetry": 0.0, "Vzz_axis": "along c", "isotope": "69Ga", "quadrupole_coupling_size_MHz": 52.2, "highest_NQR_line_MHz": 26.1}, "Ga2": {"Vzz_1e21_V_per_m2": -12.4, "asymmetry": 0.0, "Vzz_axis": "along c", "isotope": "69Ga", "quadrupole_coupling_size_MHz": 51.2, "highest_NQR_line_MHz": 25.6}, "C1": {"Vzz_1e21_V_per_m2": 0.14, "asymmetry": 0.0}, "C2": {"Vzz_1e21_V_per_m2": -0.01}}}, "ground_state": {"method": "r²SCAN", "program": "dft", "energy_above_hull_meV_per_atom": 63, "magnetic_order": "none"}, "notes_on_the_results": {"notes": ["By Löwdin's projections, Ga1's p orbital along the axis of Vzz holds 0.98 electrons, and the two across it 0.65 each on average; Ga2's p orbital along the axis of Vzz holds 1.00 electrons, and the two across it 0.67 each on average. These counts move charge from anions to cations, so they compare only between sites with like neighbours, and to about 0.03 electron. In our tests such counts followed large changes of a gradient, but not always those of about 10%.", "At Ta1, Ta2, Ta3, Mo, C1 and C2, a coarser mesh of k-points may change the gradient by up to a quarter, or by 0.04 × 10²¹ V/m² where it is small.", "At C2 the asymmetry comes out as 0.00. Only Vzz is given as a value, and it shows only that the gradient is near zero, since in a metal so small a one may be mostly the k-mesh's noise."]}, "run_times": {"this_property": ["r²SCAN single point with electric field gradients, 2 runs (8 atoms): 13 s (2,000 k-points) and 18 s (4,500 k-points) on 16 vCPUs (AMD EPYC).", "r²SCAN single point (8 atoms, 972 k-points): 35 s on 4 vCPUs (Intel Xeon).", "Together these used 11 vCPU-minutes."]}}